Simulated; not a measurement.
{"formula": "Ce2I3Cl3", "space_group": "P-6", "property": "refractive index and optical absorption", "method": {"name": "r²SCAN+U by independent particles, moved to HSE06's gap, without excitons, local fields, phonons or spin–orbit coupling", "program": "dft", "known_error": "We have no test on magnets, and in our tests on 54 other crystals with direct gaps over 1.2 eV, it missed the refractive index measured below the gap by 3% on average."}, "notes": ["Spin–orbit coupling, which is left out, splits a partly filled f shell, and may change the gap and this spectrum markedly.", "The onsets share the error of HSE06's gap. We have no test on such magnets, and in our tests on 44 magnetic insulators of 3d metals HSE06 missed the measured gap by 0.7 eV on average.", "The remaining notes are on the crystal's structure and ground state.", "In our tests on UO₂, CeO₂ and CeF₃, the gap in r²SCAN+U was about 1 to 3 eV too narrow (against the measured gaps in Chen and Kaltsoyannis, J. Phys. Chem. C 126, 11426, 2022; Lukens et al., Chemical Science, 2023; and Itoh et al., Journal of Luminescence, 2009).", "With spin–orbit coupling a gap in r²SCAN+U is usually too narrow, so it needn't be nearer the real one than the gap without.", "r²SCAN+U can choose the wrong magnetic order, or give one to a crystal that really has none."], "caution": "Some of these results are doubtful; see the notes after them.", "structure": {"cell": {"a": 8.19, "c": 4.427}, "sites": [["Ce", "1a", 0, 0, 0], ["Ce", "1d", "1/3", "2/3", 0.5], ["I", "3j", 0.0093, 0.4191, 0], ["Cl", "3k", 0.0095, 0.7681, 0.5]], "relaxed_in": "r²SCAN+U (U = 1 eV on Ce)", "starting_structure": "a calculated one from the Open Quantum Materials Database"}, "values": {"refractive_index_at_long_wavelengths": 2.03, "electronic_permittivity": 4.1, "refractive_index_at_589_nm": 2.08, "refractive_index_at_589_nm_by_polarisation": {"across c": 2.06, "along c": 2.11}, "birefringence_at_long_wavelengths": 0.036, "birefringence_at_589_nm": 0.041, "abbe_number": 27, "onset_of_direct_absorption_at_1_per_μm_eV": 3.74, "onset_above_band_gap_eV": 0.07, "onset_of_direct_absorption_at_10_per_μm_eV": 4.94, "direct_absorption_at_589_nm_per_μm": 0, "efficiency_of_an_ideal_solar_cell_0.5_μm_thick_by_direct_absorption_percent": 0.3}, "ground_state": {"method": "r²SCAN+U", "program": "dft", "energy_above_hull_meV_per_atom": 29, "magnetic_order": "ferromagnetic", "kind_of_order_is_decided_in_this_method": false}, "notes_on_the_results": {"notes": ["Every transition is moved up by 1.79 eV, which makes the least direct gap 3.67 eV, as in HSE06. That is also its band gap.", "The transition across r²SCAN+U's least direct gap, at Γ, is weak: its Kane energy 2|p|²/m is 0.03 eV, as a mean over polarisations (0.04 across c and 0.00 along c). That is summed over the 2 transitions within about 0.03 eV of the lowest. The first transition at that point whose mean Kane energy is 1 eV or more lies 2.71 eV higher.", "Some polarisation reaches 1 per μm at 3.73 eV, but from 3.86 to 4.04 eV none does, and only at 4.13 eV do they all. By axis, it is first reached at 4.13 eV across c and 3.73 eV along c. In between, the strongest absorption falls back to 0.01 per μm, at 3.98 eV.", "Up to 11 eV, the mean ε₂, smoothed by 0.1 eV, has peaks of 0.75 at 4.4 eV and 8.3 at 7.5 eV.", "In a magnet one shift for all transitions is crude, and those within an ion's own shell, which colour many such crystals, are missing. Its magnetic order, with its orbitals, has less symmetry than the given structure, and so adds to any difference between polarisations. Domains, or warmth, would average that part out. If p, d or f levels of I form a band edge, spin–orbit coupling mixes them, which can brighten a weak or forbidden transition, though not one that parity forbids, and can shrink the spread between polarisations. r²SCAN+U misplaces the f levels of Ce, so the transitions from or to them are unreliable.", "A weaker band lies below the main absorption, and the onset at 1 per μm may be either's.", "The remaining notes are on the crystal's structure and ground state.", "The magnetic order is undecided, since the lowest states are too close to rank with confidence.", "The gap depends on the order: in r²SCAN+U and on the same k-points, another state, with opposed spins and no net moment, has a gap that is 0.12 eV wider."]}, "run_times": {"this_property": ["HSE06 single point with band energies, with its SCF unconverged, 2 runs (8 atoms, 36 k-points, bands at 2 k-points, spin-polarised): 58 s to 1.8 min each on 16 vCPUs (Intel Xeon).", "PBEsol+U single point, 2 runs (8 atoms, 16 k-points, spin-polarised): 28 s to 3.1 min each on 4 vCPUs (Intel Xeon).", "PBEsol+U search for the lowest filling of the orbitals (8 atoms, 16 k-points, spin-polarised, light settings): 63 s on 4 vCPUs (Intel Xeon).", "HSE06 single point with band energies (8 atoms, 36 k-points, bands at 2 k-points, spin-polarised): 3.2 min on 16 vCPUs (Intel Xeon).", "r²SCAN+U single point with independent-particle optics, 2 runs (8 atoms, 162 k-points, spin-polarised): 5.4 min (1 k-point for the optics, 41 empty bands) and 31 min (69 empty bands, k·p interpolation between the k-points) on 4 vCPUs (Intel Xeon).", "Together these used 4.3 vCPU-hours."]}}